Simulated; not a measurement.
{"formula": "RbAgHfSeS2", "space_group": "P2_1/m", "property": "spin–orbit splittings at the band edges", "method": {"name": "r²SCAN with spin–orbit coupling", "program": "dft", "known_error": "In our tests on 11 semiconductors with no atom heavier than tellurium, r²SCAN's split-off energies were typically 5% under the measured ones (in Carrier and Wei, arXiv:cond-mat/0403409), while its gaps are usually too narrow, and its spin splittings have had only one test against measurement (Sakano et al., arXiv:1205.3005)."}, "notes": ["The bands, and so the gap, were made self-consistent with spin–orbit coupling, with no atom moved.", "The crystal has an inversion, which with time reversal keeps every level twofold, so no band's spins are split.", "Coordinates of k are in the reciprocal axes of the conventional cell.", "The remaining notes are on the crystal's structure and ground state.", "r²SCAN+rVV10 puts Cu's and Ag's filled d levels too high, so such a compound's gap is typically 0.6 to 1.1 eV too narrow, and can close."], "values": {"r²SCAN_gap_without_the_coupling_eV": 1.26, "r²SCAN_gap_with_the_coupling_eV": 1.25, "valence_top_at": "Γ", "conduction_bottom_at": "zone-boundary point k = (0, 0, 0.5)", "valence_spin_splitting_meV": 0, "valence_spin_splitting_coefficient_α_eV_Å": 0, "conduction_spin_splitting_meV": 0, "conduction_spin_splitting_coefficient_α_eV_Å": 0}, "structure": {"cell": {"a": 8.329, "b": 3.878, "c": 9.743, "beta": 110.93}, "sites": [["Rb", "2e", 0.2356, 0.25, 0.2095], ["Ag", "2e", 0.4302, 0.25, 0.8934], ["Hf", "2e", 0.8161, 0.25, 0.3462], ["Se", "2e", 0.3938, 0.25, 0.6192], ["S", "2e", 0.7618, 0.25, 0.0768], ["S", "2e", 0.9691, 0.25, 0.6309]], "relaxed_in": "r²SCAN+rVV10", "starting_structure": "a calculated one from the Open Quantum Materials Database"}, "ground_state": {"method": "r²SCAN+rVV10", "program": "dft", "energy_above_hull_meV_per_atom": 0, "magnetic_order": "none"}, "notes_on_the_results": {"notes": ["Without the coupling, neither edge is a threefold level that lies clear of the other bands, so no split-off energy is given."]}, "run_times": {"this_property": ["r²SCAN single point, 2 runs (12 atoms): 9 s (36 k-points) and 60 s (140 k-points) on 4 vCPUs (Intel Xeon).", "r²SCAN single point with band energies (12 atoms, 36 k-points, bands at 88 k-points): 8 s on 16 vCPUs (AMD EPYC).", "r²SCAN single point with band energies, 2 runs (12 atoms, 36 k-points): 13 s (bands at 10 k-points) and 22 s (bands at 13 k-points) on 4 vCPUs (Intel Xeon).", "r²SCAN+SOC single point with band energies (12 atoms, 36 k-points, with a search for the band edges over many further k-points): 21 s on 16 vCPUs (Intel Xeon).", "Together these used 15 vCPU-minutes."]}}